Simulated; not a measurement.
{"formula": "MnNi15Sb4", "space_group": "P4/mmm", "property": "Bader charges", "method": {"name": "r²SCAN, with Bader's analysis of the density", "program": "our DFT code", "known_error": "In our tests on over 100 crystals, our DFT code's and VASP's mean charges of an element differed by 0.01 e in the median, and by about 0.3 e at most, in perchlorates, where our DFT code's match a calculation with all the electrons."}, "notes": ["Sites are numbered by element in the order of the structure's list, and are given only where an element's atoms differ by 0.05 e or more.", "A Bader charge is not an oxidation state: in a salt it's usually smaller, and in an alloy it also counts how the atoms share the space.", "Our own script averages the atoms' charges, and gives any maximum of the density on a bond between two like atoms of a non-metal or metalloid to those atoms.", "Electrons between the atoms, as in an electride, count as an atom's unless the density has a maximum there.", "The values leave out spin–orbit coupling.", "The remaining notes are on the crystal's structure and ground state.", "r²SCAN can give a metal moments that are too large, or that the real one lacks, and can choose the wrong order."], "caution": "The crystal's structure or ground state is in some doubt; see the notes after the results.", "values": {"mean_charges_e": {"Mn": 0.7, "Ni": -0.13, "Sb": 0.31}, "charges_of_unlike_sites_e": {"Ni1": -0.15, "Ni2": -0.1, "Ni3": -0.12, "Ni4": -0.11, "Ni5": -0.18, "Ni6": -0.1}, "mean_basin_volumes_Å3": {"Mn": 10.3, "Ni": 11.4, "Sb": 16.2}}, "structure": {"cell": {"a": 3.676, "c": 18.223}, "sites": [["Mn", "1a", 0, 0, 0], ["Ni", "1c", 0.5, 0.5, 0], ["Ni", "2e", 0, 0.5, 0.5], ["Ni", "2h", 0.5, 0.5, 0.1978], ["Ni", "2h", 0.5, 0.5, 0.3988], ["Ni", "4i", 0, 0.5, 0.0936], ["Ni", "4i", 0, 0.5, 0.2972], ["Sb", "2g", 0, 0, 0.1937], ["Sb", "2g", 0, 0, 0.398]], "relaxed_in": "r²SCAN", "starting_structure": "a calculated one from the Alexandria database"}, "ground_state": {"method": "r²SCAN", "program": "our DFT code", "energy_above_hull_meV_per_atom": 31, "magnetic_order": "ferromagnetic", "kind_of_order_is_decided_in_this_method": false}, "notes_on_the_results": {"notes": ["The remaining notes are on the crystal's structure and ground state.", "The magnetic order is undecided, since the lowest states are too close to rank with confidence."]}, "run_times": {"this_property": ["Our DFT code, r²SCAN single point with Bader charges (20 atoms, 900 k-points, spin-polarised): 2.4 min on 16 vCPUs (AMD EPYC)."]}}